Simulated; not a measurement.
{"property": "adsorption energy", "adsorbate": "SiH2I2", "adsorbate_name": "diiodosilane", "adsorbate_formula": "H2I2Si", "surface": "α-quartz SiO₂(0001) with 9.7 geminal silanols per nm²", "series": ["Adsorption of the disubstituted silanes, SiH2X2, on α-quartz SiO₂(0001) with 9.7 geminal silanols per nm², changing the group X", "Adsorption of SiH2I2 on hydroxylated SiO₂, changing its form and face"], "definition": "The energy of the slab with one adsorbate, less those of the relaxed clean slab and the free adsorbate, so that a negative one means binding. It has no zero-point, thermal or spin–orbit term.", "method": "Plane-wave PAW DFT, with a dipole correction and Gaussian smearing of 0.01 eV, extrapolated to none. r²SCAN+rVV10 relaxed the slabs at a cutoff of 570 eV with the Γ point. rev-vdW-DF2, RPBE-D3, HSE06-D3 and ωB97M-V are self-consistent single points on those structures, at 510 eV (570 for ωB97M-V). D3 is the dftd3 library's, with zero damping for RPBE and Becke–Johnson damping for HSE06. The free adsorbate is in a box, at Γ. The DFT code's cutoffs are the middle of a smooth edge, and its single points have its search for lower electronic states. The slab's runs have no spin, and that with the adsorbate was tested for a magnetic state.", "slab": "The slab was cut from the bulk crystal, with five planes of Si. Its lowest layers are held at the bulk's places, and their cut bonds are capped with OH. Its top was annealed with the learned potential PET-MAD-S 1.6, and r²SCAN+rVV10 then chose among several forms. Its cell has 35 Si, 84 O and 28 H, and one adsorbate on one side, which is 0.70 per nm².", "search": "The learned potential PET-MAD with D3 proposed poses from 80 starts and 48 further moves. DFT took a few steps in 10 trials, and went on to relax 5. The search was for the whole molecule, and didn't look for its reactions, whose products may lie much lower. Starts were put in contact, so a barrier may lie between the gas and a structure here.", "known_errors": "Against 14 measured energies of small molecules on hydroxylated silica, r²SCAN+rVV10 failed our check. It missed them by 0.51 eV on average (95% of their mean), mostly binding too strongly, and changes between like cases by 0.30 eV (326%). The other methods' errors in the energies were 83% in rev-vdW-DF2, 78% in RPBE-D3, 101% in HSE06-D3 and 93% in ωB97M-V. All but one of those cases set a powder against the best site of a small patch of glass, which has deep hollows and strained Si. They leave out additions across a Si–O bond, by a rule made after the first results. On quartz, the one crystal, r²SCAN+rVV10's error was 5%. None of those adsorbates had I or Si. In 76 adsorptions of molecules on silicon and, less often, its oxide and nitride, mostly weak ones, the mean differences from our values corrected to CCSD(T) were 8% (0.05 eV) for r²SCAN+rVV10, 10% for rev-vdW-DF2, 12% for ωB97M-V, 15% for RPBE-D3 and 17% for HSE06-D3. In 70 random cases, two searches that were at least as thorough as this one differed by over 0.05 eV in five (by up to 1.2 eV, or about 50%), and in a sixth only one of them found a minimum with the molecule whole. So a lower structure is missed in a few per cent or more. In 25 cases, 1.3 to 2 times the area moved the energy by 0.02 eV on average (1%), and 0.19 at most. In 27 cases on nine crystalline faces, a slab half as thick again moved it by 0.01 eV on average (1%) and 0.08 at most, but on rutile TiO₂(110) the thickness moved it by up to 0.3 eV (12%).", "adsorption_energy_eV": {"r²SCAN+rVV10": -0.46, "rev-vdW-DF2": -0.37, "RPBE-D3": -0.39, "HSE06-D3": -0.55, "ωB97M-V": -0.5}, "agreement": "The 5 functionals agree on the sign. They span 0.18 eV, or 39% of r²SCAN+rVV10's value.", "in_r²SCAN+rVV10": {"geometry": {"about": "A bond here is a distance within 0.4 Å of the sum of two covalent radii, or 0.3 Å with H.", "binding": "No atom of it is within bonding distance of the surface, and it has no ordinary hydrogen bond.", "pair_that_comes_nearest_to_a_bond_ang": {"adsorbate I to surface O": 3.62}, "height_of_its_lowest_I_over_the_outermost_O_ang": 2.66, "its_most_changed_bonds_free_and_adsorbed_ang": {"I–Si": [[2.435, 2.446], [2.435, 2.444]], "Si–H": [[1.475, 1.475], [1.475, 1.475]]}, "largest_move_in_the_slab_but_for_H_ang": {"O": 0.08}, "shortest_distance_to_its_periodic_images_ang": 9.16}, "parts_of_the_energy_eV": {"straining_the_slab": 0.01, "straining_the_adsorbate": 0.0, "joining_the_two_in_those_shapes": -0.47}, "rVV10's_term_within_the_whole_eV": -0.3, "bader_charges_e": {"net_on_the_adsorbate's_atoms": 0.05}, "dipole_of_the_free_adsorbate_debye": 0.78, "shift_of_the_vacuum_level_on_adsorption_eV": -0.1, "vibrations": {"about": "Harmonic and unscaled. The slab is fixed. Modes against the surface are rough, and those under 100 cm⁻¹ aren't listed.", "free_per_cm": [2261, 2242, 929, 792, 664, 497, 395, 326], "adsorbed_per_cm": [2265, 2244, 926, 785, 665, 504, 389, 319], "change_of_zero_point_energy_on_adsorption_eV": 0.01}, "other_relaxed_structures": [{"binding": "No atom of it is within bonding distance of the surface. It accepts 1 hydrogen bond.", "energy_from_the_same_zero_eV": -0.25}], "structure": {"about": "In Å, from the slab's nearest atom, with z along the outward normal.", "cell_ang": [[12.878, 0.0, 0.0], [-6.439, 11.153, 0.0], [0.0, 0.0, 30.0]], "adsorbate": ["Si 0.39 0.93 3.22", "H 1.19 -0.04 2.43", "H 0.54 0.71 4.67", "I -1.97 0.59 2.68", "I 1.20 3.18 2.74"], "nearest_atoms_of_the_slab": ["H 0.00 0.00 0.00", "O 0.41 0.87 -0.16", "H 2.43 1.25 0.14", "O -0.29 -1.75 0.15", "H -2.19 2.83 0.12", "O 3.39 1.42 0.15", "O -1.24 3.06 0.08", "H -1.24 -1.95 0.17", "H 3.71 3.19 0.06", "H -0.87 4.78 0.03", "H -4.56 1.60 0.04", "H 1.49 6.00 0.13"]}}, "orbital_levels_from_the_vacuum_eV": {"about": "A thin slab's edges differ from a thick crystal's, and may be those of either face. An empty level within 1.2 eV of the vacuum is left out.", "r²SCAN+rVV10": {"clean_slab_over_the_whole_zone": {"highest_filled": -8.37, "lowest_empty": -1.91}, "free_adsorbate": {"highest_filled": -6.93, "lowest_empty": -2.03}, "with_the_adsorbate_on_the_mesh": {"highest_filled": -7.01, "lowest_empty": -2.19, "shares_of_those_on_the_adsorbate": [0.96, 0.92]}}, "HSE06": {"clean_slab_over_the_whole_zone": {"highest_filled": -9.29, "lowest_empty": -1.64}, "free_adsorbate": {"highest_filled": -7.38, "lowest_empty": -1.9}, "with_the_adsorbate_on_the_mesh": {"highest_filled": -7.42, "lowest_empty": -1.99, "shares_of_those_on_the_adsorbate": [0.96, 0.91]}}}, "runs_below": "They are those on the slab with its adsorbate, and any that ran out of memory. The references' had like inputs, and are left out with their warnings. The first steps were stopped after six on purpose, which the DFT code can call a failure.", "run_times": ["search for poses with the learned potential PET-MAD-S 1.6.0 and D3 (152 atoms): 1,004 s on 16 vCPUs (Intel Xeon).", "r²SCAN+rVV10 first steps from several poses in the DFT code, 3 runs (152 atoms): 225 to 392 s each on 8 vCPUs (AMD EPYC).", "r²SCAN+rVV10 relaxation, 2 runs (152 atoms): 50 to 111 s each on 8 vCPUs (AMD EPYC).", "r²SCAN+rVV10 forces at displaced structures, for vibrations, in the DFT code (152 atoms): 681 s on 8 vCPUs (AMD EPYC).", "r²SCAN+rVV10 single point, 3 runs (152 atoms): 138 to 209 s each on 8 vCPUs (AMD EPYC, Intel Xeon).", "rev-vdW-DF2 and RPBE single points (152 atoms): 53 s on 8 vCPUs (AMD EPYC).", "HSE06 single point (152 atoms): 12 s on one H200.", "ωB97M-V single point (152 atoms): 25 s on one H200."]}